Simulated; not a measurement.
{"formula": "Y6CuZn5", "space_group": "Cmmm", "property": "electric field gradients and quadrupole couplings", "method": {"name": "r²SCAN", "program": "dft", "known_error": "In our tests on 74 crystals, 83 quadrupole couplings of various elements lay typically 10% from the measured ones, and within 25% four times in five, though small ones can be far off."}, "caution": "Some of these results are doubtful; see the notes after them.", "structure": {"cell": {"a": 5.016, "b": 15.048, "c": 7.105}, "sites": [["Y", "4k", 0, 0, 0.2457], ["Y", "8n", 0, 0.3353, 0.2478], ["Cu", "2b", 0.5, 0, 0], ["Zn", "2c", 0.5, 0, 0.5], ["Zn", "4i", 0, 0.1696, 0], ["Zn", "4j", 0, 0.1681, 0.5]], "relaxed_in": "r²SCAN", "starting_structure": "a guess, made by putting other elements into a known structure and scaling its cell"}, "values": {"sites": null}, "ground_state": {"method": "r²SCAN", "program": "dft", "energy_above_hull_meV_per_atom": 8, "magnetic_order": "none"}, "notes_on_the_results": {"notes": ["The gradients are for atoms at rest. Vzz is the tensor's principal value of largest size, in 10²¹ V/m², and η its asymmetry. C_Q is the size of eQVzz/h, for ⁶³Cu, which has spin 3/2 and Q = −220 mb (Stone, IAEA, INDC(NDS)-0833, 2021). A site's number counts its element's sites in the structure's order. None is given as a value, since a gradient at Cu didn't settle.", "The gradient at Cu didn't settle, since its Vzz of about +0.25 changes by 0.07 on a coarser mesh of k-points.", "Vzz at other sites: Y1 −0.33, Y2 −0.40, Zn1 +0.16, Zn2 +0.17, Zn3 −0.23. Vzz at Zn1 and Zn2 is unsure, since it changes much with the k-points.", "At another element's site that isn't called unsure, a coarser mesh of k-points may change the gradient by up to a quarter, or by 0.04 × 10²¹ V/m² where it is small."]}, "run_times": {"this_property": ["r²SCAN single point with electric field gradients (12 atoms, 648 k-points): 19 s on 16 vCPUs (Intel Xeon).", "r²SCAN single point with electric field gradients (12 atoms, 320 k-points): 58 s on 4 vCPUs (Intel Xeon).", "Together these used 8.9 vCPU-minutes."]}}